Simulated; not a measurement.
{"title": "On GaF₃(01-12) with one added GaF₃ unit, Si(CH₃)₄ hands one CH₃ to one Ga atom, and leaves with one of the surface's halogen atoms", "sort": "barrier of a ligand exchange", "process": "A model of a step in thermal atomic layer etching. Materials and reagents are varied systematically, so this pair needn't be a known or workable etch.", "equation": "F* + Si(CH₃)₄ → CH₃* + SiF(CH₃)₃", "notation": "A star marks what is bound to the surface. Each gas is the one written molecule, though some would condense or form dimers, as those of Al and Ga do strongly.", "surface": "GaF₃(01-12) with one added GaF₃ unit. The reacting atom is the added Ga. It starts with 6 F as neighbours, of which 1 F is terminal. Only paths that hand the ligand to that atom were searched.", "series": [{"series": "On fluorides and fluorinated surfaces, Si(CH₃)₄ hands one CH₃ to a metal atom, and leaves with one of the surface's halogen atoms", "what_changes": "the surface", "here": "GaF₃(01-12) with one added GaF₃ unit"}, {"series": "On surfaces of GaF₃, Si(CH₃)₄ hands one CH₃ to a metal atom, and leaves with one of the surface's halogen atoms", "what_changes": "the face or the site", "here": "GaF₃(01-12) with one added GaF₃ unit"}, {"series": "On GaF₃(01-12) with one added GaF₃ unit, a reagent hands one CH₃ to one Ga atom, and leaves with one of the surface's halogen atoms", "what_changes": "the reagent", "here": "Si(CH₃)₄"}, {"series": "On GaF₃(01-12) with one added GaF₃ unit, Si(CH₃)₃L hands one L to one Ga atom, and leaves with one of the surface's halogen atoms", "what_changes": "the ligand L", "here": "CH₃"}, {"series": "On GaF₃(01-12) with one added GaF₃ unit, SiL₄ hands one L to one Ga atom, and leaves with one of the surface's halogen atoms", "what_changes": "the ligand L", "here": "CH₃"}], "method": {"slab": "The slab was cut from the crystal, at r²SCAN+rVV10's lattice, as a stoichiometric and nonpolar one whose ending the learned potential PET-MAD chose. Both its sides were relaxed in r²SCAN+rVV10 before its lowest atoms were held. One formula unit was then put on top, in the lowest place that the potential found, as a model of a rough surface. For this record DFT relaxed all but the 56 held atoms of the slab's 196 (Ga₄₉F₁₄₇), in a periodic cell of 14.21 by 14.21 Å at 86° (2.01 nm²) that is 30 Å high.", "dft": "Plane-wave PAW DFT, with a cutoff of 570 eV (around which the plane waves fade out), the Γ point alone, Gaussian smearing of 0.02 eV and a dipole correction. Each gas is one molecule in a box, at the same cutoff. Structures were converged on r²SCAN+rVV10's own forces, to 0.03 eV/Å unless a doubt says otherwise, by our optimiser, in which a learned potential only chooses the next point. Each energy is then a single point with a search for lower electronic states, magnetic ones included. The values in HSE06-D3(BJ), rev-vdW-DF2, RPBE and ωB97M-V are such single points on r²SCAN+rVV10's structures, and not those methods' own minima or saddles. RPBE has no dispersion term, so can put a state that dispersion binds, as it does a large adsorbed molecule, far too high.", "search": "Paths were searched with the potential PET-MAD (PET-MAD-S 1.6, learned from r²SCAN without spin), with D3(BJ) added. From 60 choices of reacting atoms it relaxed 198 poses with the bonds half made, tried to climb from 37 of them to saddles, and drove the bonds from 20 other starts, and found 21 paths, repeats included. The choices were of these sorts: Si goes to a terminal F of the same Ga atom; Si goes to a bridging F of the same Ga atom; Si goes to a bridging F that isn't bonded to that Ga atom; Si goes to a terminal F that isn't bonded to that Ga atom. One of the lowest paths was then tried in DFT. Each saddle has a negative curvature in DFT, and was followed down on both sides. A lower path, or another reaction altogether, may exist. Any barrier between the gas and the path's start wasn't searched for in DFT. Where a path's products lie above its saddle, it was ranked mostly by their energy in the potential. The potential also searched for deeper bound states, from about 30 starts in which the ligand had already passed. By the potential, none was deep enough for its rise to the products to exceed the path's largest.", "zero_point_terms": "They are harmonic, from the vibrations of 20 atoms at and around the reacting bonds, with all the others held. None is given for a value whose free molecule isn't wholly among those atoms.", "warnings": "The optimiser's points go through the program's interface for dynamics, which can warn of a trajectory's energy whenever the search jumps to an unrelated structure. A real change of electronic state at a given structure shows against its single point, and is then listed as a doubt."}, "known_errors": ["This sort missed our check against the temperatures at which chlorosilanes begin to exchange Cl for F on fluoride powders, which tests only an order. Over 14 cases, the path's highest point over the free reagent in r²SCAN+rVV10 put 16 of 22 like pairs (73%) in the measured order, where the mark was 75% and chance gives 50%. No other reagent or sort of surface was tested. Si(CH₃)₄, which doesn't react, lay above SiCl₄ on 5 of the 5 fluorides that have both values, where the mark was 5 of 6. No single step's measured barrier was found.", "A search with twice the effort and another seed led DFT to a highest saddle or a product over 0.1 eV lower in 8 of 28 repeated cases (by up to 1.19 eV), and to another sort of outcome in 3. On bare oxides alone, it found a lower one in 4 of 7. A finer k-mesh changed 14 cases' energies by 0.003 eV on average (0.4% of their mean size), and by at most 0.01.", "Molecules and crystals passed our check of the changes between like cases, against measured or tabulated enthalpies, which include the vibrations that these energies lack. r²SCAN+rVV10's mean errors, with their shares of the enthalpies' mean size, were 0.17 eV (5%) for 19 sublimations of halides, 0.10 eV (9%) for 13 gaseous dimers and adducts, 0.31 eV (33%) for 9 gas reactions that each exchange two to four F for Cl (half of it from InF₃ alone) and 0.33 eV (35%) for 4 reactions that form gaseous acetylacetonates. In the first two groups its values mostly lie above the enthalpies. On r²SCAN+rVV10's structures the four shares were 4, 8, 50 and 52% in HSE06-D3(BJ); 11, 10, 39 and 46% in rev-vdW-DF2; 43, 42, 41 and 53% in RPBE; 4, 5, 35 and 24% in ωB97M-V.", "Energies are electronic ones, extrapolated to no smearing, with no zero-point, thermal or entropy terms and no spin–orbit coupling. They hold for this slab and coverage, and the slab's size wasn't varied for this case."], "doubts": ["Some of these results are doubtful; see the notes after them."], "reacting_bonds": {"site_and_mechanism": "Si goes to a bridging F of the same Ga atom", "bonds_to_form": ["C202–Ga193", "Si197–F196"], "bonds_to_break": ["Si197–C202"], "bonds_free_to_break_or_stay": ["F196–Ga44", "F196–Ga193"]}, "outcome": "Two saddles were found on the path. The step's largest rise is from the path's end to the products apart.", "values": [{"quantity": "barrier, for a part of the step"}, {"quantity": "saddle's energy from the gas, for a part of the step"}, {"quantity": "reverse barrier, for a part of the step"}, {"quantity": "largest rise", "definition": "Each method's own largest rise from one state to a later one, between the reactants and the products, among the states that it calculated. In r²SCAN+rVV10 it's from the path's end to the products apart.", "eV": {"r²SCAN+rVV10": 1.43, "HSE06-D3(BJ)": 1.28, "rev-vdW-DF2": 1.2, "RPBE": 1.07, "ωB97M-V": 1.41}, "agreement": "The slab's 4 methods with dispersion span 0.23 eV, or 16% of r²SCAN+rVV10's value."}, {"quantity": "adsorption energy", "definition": "The energy of the adsorbed complex less that of the reactants apart. It's negative where the gas binds, before it reacts. Only places near the reacting sites were searched.", "eV": {"r²SCAN+rVV10": -1.07, "HSE06-D3(BJ)": -0.94, "rev-vdW-DF2": -0.86, "RPBE": 0.15, "ωB97M-V": -0.96}, "agreement": "The slab's 4 methods with dispersion agree on the sign, and span 0.21 eV, or 20% of r²SCAN+rVV10's value. RPBE, without dispersion, has the opposite sign to r²SCAN+rVV10."}, {"quantity": "reaction energy", "definition": "The energy of the products apart less that of the reactants apart. It's negative where the step releases energy. The surface after was relaxed from this path's end, and may not be in its lowest form.", "eV": {"r²SCAN+rVV10": -0.69, "HSE06-D3(BJ)": -0.89, "rev-vdW-DF2": -1.01, "RPBE": -1.36, "ωB97M-V": -0.79}, "agreement": "The slab's 4 methods with dispersion agree on the sign, and span 0.32 eV, or 46% of r²SCAN+rVV10's value. RPBE, without dispersion, has the same sign as r²SCAN+rVV10."}, {"quantity": "reaction energy before anything leaves", "definition": "The energy of the path's end less that of the reactants apart.", "eV": {"r²SCAN+rVV10": -2.12, "HSE06-D3(BJ)": -2.17, "rev-vdW-DF2": -2.12, "RPBE": -1.39, "ωB97M-V": -2.19}, "agreement": "The slab's 4 methods with dispersion agree on the sign, and span 0.07 eV, or 3% of r²SCAN+rVV10's value. RPBE, without dispersion, has the same sign as r²SCAN+rVV10."}, {"quantity": "desorption energy of what leaves", "definition": "The energy of the products apart less that of the path's end. It includes the surface's relaxation afterwards, and no barrier to it was searched for.", "eV": {"r²SCAN+rVV10": 1.43, "HSE06-D3(BJ)": 1.28, "rev-vdW-DF2": 1.12, "RPBE": 0.03, "ωB97M-V": 1.41}, "agreement": "The slab's 4 methods with dispersion agree on the sign, and span 0.31 eV, or 22% of r²SCAN+rVV10's value."}, {"quantity": "reaction energy once the surface has settled", "definition": "The same equation's energy, with the surface after in the lowest form that a separate search found for the ligand on that atom. It was relaxed by DFT, at a cutoff of 570 eV throughout, and no path to it was calculated. This record's doubts don't cover that form. r²SCAN+rVV10 chose that product, and in RPBE the path's own is lower.", "eV": {"r²SCAN+rVV10": -1.14, "rev-vdW-DF2": -1.23, "RPBE": -1.21, "HSE06-D3(BJ)": -1.16, "ωB97M-V": -1.2}, "agreement": "The slab's 4 methods with dispersion agree on the sign, and span 0.09 eV, or 8% of r²SCAN+rVV10's value. RPBE, without dispersion, has the same sign as r²SCAN+rVV10."}], "notes": ["Where two minima follow each other on the path, the saddle between them wasn't located. They can differ in conformation or in bonding.", "No rate is given, since the barrier or the vibrations that were calculated don't support one."], "states": {"about": "All of these are r²SCAN+rVV10's, unless a key names another method. An atom's number is its place in the cell, and a bonded neighbour is any atom within about 1.3 times the sum of the covalent radii, which at a saddle can be a mere contact. Energies count from the surface before the step, with any arriving gas far away. An imaginary wavenumber is from DFT's curvature along a direction that the optimiser's model gave, so its size is a lower limit. Stiff vibrations are the harmonic ones above 1300 cm⁻¹, of the atoms around the reacting bonds alone. A slab's gap and edges are those of the whole thin slab at its k-points, surface states and underside included, so they aren't the material's own. Where a molecule has no bound empty level, its LUMO is a state of its box. The dipole is the whole cell's, and is positive where its positive end is on top.", "in_order": [{"state": "the surface before the step", "is": "a minimum", "lengths_Å": {"F196–Ga44": 1.91, "F196–Ga193": 1.93}, "bonded_neighbours_Å": {"Ga44": "F171 1.85, F96 1.85, F175 1.86, F196 1.91, F173 1.91, F172 1.96", "Ga193": "F195 1.72, F194 1.91, F196 1.93, F177 1.97, F184 1.98, F172 2.29", "F196": "Ga44 1.91, Ga193 1.93"}, "bader_charges_e": {"Ga44": 2.24, "Ga193": 2.18, "F196": -0.72}, "gap_eV": {"r²SCAN+rVV10": 4.47, "HSE06-D3(BJ)": 6.02}, "band_edges_from_the_vacuum_eV": {"r²SCAN+rVV10": {"highest_filled": -10.18, "lowest_empty": -5.71}, "HSE06-D3(BJ)": {"highest_filled": -11.37, "lowest_empty": -5.35}}, "dipole_e_Å": 0.08}, {"state": "the arriving gas", "is": "a molecule of SiC₄H₁₂", "lengths_Å": {"Si197–C202": 1.87}, "stiff_vibrations_per_cm": [1454, 1455, 3019, 3096, 3097], "bonded_neighbours_Å": {"Si197": "C206 1.87, C210 1.87, C198 1.87, C202 1.87", "C202": "H204 1.09, H203 1.09, H205 1.09, Si197 1.87"}, "bader_charges_e": {"Si197": 2.94, "C202": -0.72}, "homo_lumo_gap_eV": {"r²SCAN+rVV10": 7.08, "HSE06-D3(BJ)": 7.36}}, {"state": "the adsorbed complex", "is": "a minimum off the path, the lowest that was found with the gas whole, which may lie at another site", "energy_eV": -1.07, "lengths_Å": {"Si197–C202": 1.97, "C202–Ga16": 2.16, "H203–Ga16": 2.28}, "stiff_vibrations_per_cm": [1376, 1415, 2938, 3100, 3176], "bonded_neighbours_Å": {"Ga16": "F102 1.89, F99 1.90, F103 1.91, F100 1.93, F101 1.94, C202 2.16", "Si197": "C210 1.86, C198 1.86, C206 1.86, C202 1.97", "C202": "H204 1.09, H205 1.09, H203 1.10, Si197 1.97, Ga16 2.16", "H203": "C202 1.10"}, "bader_charges_e": {"Ga16": 2.12, "Si197": 2.92, "C202": -0.92, "H203": 0.16, "sum over the atoms from the gas": 0.28}, "gap_eV": {"r²SCAN+rVV10": 3.33, "HSE06-D3(BJ)": 4.34}, "dipole_e_Å": 1.02, "other_bonds_since_the_reactants": "Ga16–C202 formed"}, {"state": "the path's start", "is": "a minimum", "energy_eV": -0.34, "lengths_Å": {"C202–Ga193": 4.22, "Si197–F196": 3.8, "Si197–C202": 1.87, "F196–Ga44": 1.91, "F196–Ga193": 1.93}}, {"state": "intermediate 1", "is": "a minimum", "energy_eV": -0.35, "lengths_Å": {"C202–Ga193": 4.2, "Si197–F196": 3.73, "Si197–C202": 1.87, "F196–Ga44": 1.91, "F196–Ga193": 1.93}}, {"state": "saddle 1", "is": "a saddle", "energy_eV": 0.31, "lengths_Å": {"C202–Ga193": 2.71, "Si197–F196": 3.05, "Si197–C202": 1.91, "F196–Ga44": 2.02, "F196–Ga193": 1.86}, "angles_deg": {"Si197–C202–Ga193": 91, "F196–Ga193–C202": 76, "C202–Si197–F196": 67, "Ga44–F196–Si197": 146, "Ga193–F196–Si197": 82}, "imaginary_wavenumber_per_cm": 48, "stiff_vibrations_per_cm": [1303, 1397, 1466, 2869, 3028, 3123], "bonded_neighbours_Å": {"Ga44": "F96 1.85, F171 1.86, F175 1.87, F172 1.88, F173 1.90, F196 2.02", "Ga193": "F195 1.72, F196 1.86, F194 1.87, F184 1.90", "F196": "Ga193 1.86, Ga44 2.02", "Si197": "C210 1.86, C206 1.87, C198 1.88, C202 1.91", "C202": "H205 1.09, H204 1.10, H203 1.11, Si197 1.91"}, "bader_charges_e": {"Ga44": 2.25, "Ga193": 2.13, "F196": -0.74, "Si197": 2.93, "C202": -0.72}, "gap_eV": {"r²SCAN+rVV10": 2.7, "HSE06-D3(BJ)": 3.69}, "dipole_e_Å": 0.81, "other_bonds_since_the_reactants": "F172–Ga193 and F177–Ga193 parted"}, {"state": "intermediate 2", "is": "a minimum", "energy_eV": 0.25, "lengths_Å": {"C202–Ga193": 2.2, "Si197–F196": 2.91, "Si197–C202": 1.99, "F196–Ga44": 1.94, "F196–Ga193": 1.97}, "other_bonds_since_the_reactants": "Ga193–Si197 formed, and F172–Ga193 and F177–Ga193 parted"}, {"state": "saddle 2", "is": "a saddle", "energy_eV": 0.3, "lengths_Å": {"C202–Ga193": 2.06, "Si197–F196": 2.87, "Si197–C202": 2.06, "F196–Ga44": 1.84, "F196–Ga193": 2.38}, "angles_deg": {"Si197–C202–Ga193": 86, "F196–Ga193–C202": 74, "C202–Si197–F196": 63, "Ga44–F196–Si197": 162, "Ga193–F196–Si197": 64}, "imaginary_wavenumber_per_cm": 90, "stiff_vibrations_per_cm": [1399, 1406, 2714, 3030, 3150], "bonded_neighbours_Å": {"Ga44": "F196 1.84, F175 1.89, F96 1.89, F171 1.89, F172 1.90, F173 1.92", "Ga193": "F195 1.75, F184 1.88, F194 1.90, F196 2.38, C202 2.06, Si197 2.82", "F196": "Ga44 1.84, Ga193 2.38", "Si197": "C210 1.85, C206 1.85, C198 1.87, C202 2.06, Ga193 2.82", "C202": "H205 1.09, H204 1.10, H203 1.13, Si197 2.06, Ga193 2.06"}, "bader_charges_e": {"Ga44": 2.24, "Ga193": 2.0, "F196": -0.77, "Si197": 2.89, "C202": -0.88}, "gap_eV": {"r²SCAN+rVV10": 3.86, "HSE06-D3(BJ)": 4.88}, "dipole_e_Å": 1.45, "other_bonds_since_the_reactants": "F172–Ga193 and F177–Ga193 parted"}, {"state": "intermediate 3", "is": "a minimum", "energy_eV": -0.22, "lengths_Å": {"C202–Ga193": 1.96, "Si197–F196": 3.21, "Si197–C202": 2.15, "F196–Ga44": 1.78, "F196–Ga193": 4.06}, "other_bonds_since_the_reactants": "F172–Ga193 and F177–Ga193 parted"}, {"state": "the path's end", "is": "a minimum", "energy_eV": -2.12, "lengths_Å": {"C202–Ga193": 1.91, "Si197–F196": 1.7, "Si197–C202": 4.33, "F196–Ga44": 1.95, "F196–Ga193": 5.21}, "stiff_vibrations_per_cm": [1452, 1455, 3058, 3145, 3170], "bonded_neighbours_Å": {"Ga44": "F96 1.85, F171 1.87, F175 1.88, F173 1.88, F172 1.89, F196 1.95", "Ga193": "F195 1.74, F194 1.89, F184 1.95, C202 1.91", "F196": "Si197 1.70, Ga44 1.95", "Si197": "F196 1.70, C210 1.84, C206 1.84, C198 1.85", "C202": "H204 1.09, H205 1.09, H203 1.09, Ga193 1.91"}, "bader_charges_e": {"Ga44": 2.25, "Ga193": 1.8, "F196": -0.85, "Si197": 3.03, "C202": -0.4}, "gap_eV": {"r²SCAN+rVV10": 3.59, "HSE06-D3(BJ)": 4.62}, "dipole_e_Å": 1.44, "other_bonds_since_the_reactants": "F172–Ga193 and F177–Ga193 parted"}, {"state": "the surface after the step", "is": "a minimum", "lengths_Å": {"C202–Ga193": 1.91}, "stiff_vibrations_per_cm": [1448, 1453, 3059, 3150, 3155], "bonded_neighbours_Å": {"Ga44": "F173 1.82, F96 1.83, F171 1.84, F175 1.85, F172 1.87", "Ga193": "F195 1.73, F194 1.90, F184 1.96, C202 1.91", "C202": "H205 1.09, H204 1.09, H203 1.09, Ga193 1.91"}, "bader_charges_e": {"Ga44": 2.22, "Ga193": 1.79, "C202": -0.39}, "gap_eV": {"r²SCAN+rVV10": 3.91, "HSE06-D3(BJ)": 4.99}, "band_edges_from_the_vacuum_eV": {"r²SCAN+rVV10": {"highest_filled": -9.01, "lowest_empty": -5.1}, "HSE06-D3(BJ)": {"highest_filled": -9.73, "lowest_empty": -4.74}}, "dipole_e_Å": 0.74, "other_bonds_since_the_reactants": "F172–Ga193 and F177–Ga193 parted"}, {"state": "the leaving gas", "is": "a molecule of SiC₃H₉F", "lengths_Å": {"Si197–F196": 1.61}, "bonded_neighbours_Å": {"F196": "Si197 1.61", "Si197": "F196 1.61, C210 1.86, C206 1.86, C198 1.86"}, "bader_charges_e": {"F196": -0.88, "Si197": 3.06}, "homo_lumo_gap_eV": {"r²SCAN+rVV10": 7.31, "HSE06-D3(BJ)": 7.63}}]}, "structures": {"about": "Positions in Å of the reacting groups and the atoms that hold them, with the vacuum along +z. The minima and saddles are r²SCAN+rVV10's. The slab is periodic in its plane, so two bonded atoms may be printed a cell apart.", "the path's start": "Ga44 1.22 7.69 14.83; F96 -0.51 7.04 14.91; F171 2.97 8.20 14.55; F172 0.56 9.53 14.95; F173 0.77 8.09 13.01; F175 1.70 5.92 14.49; F177 -1.67 8.30 16.72; F184 1.10 10.97 16.79; Ga193 -0.14 9.48 17.13; F194 -1.40 10.79 16.54; F195 -0.20 9.50 18.85; F196 1.08 8.04 16.70; Si197 2.40 6.38 19.85; C198 2.88 8.19 19.76; H199 3.94 8.32 20.00; H200 2.73 8.59 18.75; H201 2.30 8.80 20.46; C202 0.54 6.21 19.70; H203 0.02 6.86 20.41; H204 0.20 6.46 18.70; H205 0.23 5.18 19.90; C206 2.98 5.65 21.47; H207 4.07 5.73 21.57; H208 2.54 6.15 22.33; H209 2.72 4.59 21.53; C210 3.21 5.47 18.42; H211 4.29 5.61 18.42; H212 3.00 4.40 18.46; H213 2.81 5.85 17.48", "saddle 1": "Ga44 1.12 7.83 14.85; F96 -0.58 7.30 15.31; F171 2.92 8.20 14.55; F172 0.72 9.67 14.81; F173 0.64 8.03 13.03; F175 1.55 6.03 14.61; F177 -2.70 8.26 16.66; F184 1.26 11.26 16.74; Ga193 0.21 9.87 17.52; F194 -1.23 10.53 16.52; F195 -0.12 10.61 19.04; F196 1.16 8.46 16.77; Si197 1.40 7.62 19.69; C198 2.42 9.18 19.49; H199 3.42 8.95 19.88; H200 2.62 9.49 18.46; H201 2.03 10.03 20.06; C202 -0.41 7.75 19.10; H203 -0.74 8.06 18.09; H204 -0.79 6.72 19.09; H205 -1.01 8.33 19.81; C206 1.23 7.26 21.51; H207 2.22 7.11 21.97; H208 0.74 8.07 22.04; H209 0.65 6.35 21.69; C210 2.29 6.22 18.83; H211 3.25 6.05 19.33; H212 1.72 5.29 18.86; H213 2.50 6.46 17.79", "saddle 2": "Ga44 1.17 7.82 14.89; F96 -0.60 7.30 15.30; F171 2.96 8.19 14.43; F172 0.69 9.66 14.82; F173 0.65 8.02 13.05; F175 1.56 6.00 14.57; F177 -2.73 8.25 16.65; F184 1.25 11.18 16.78; Ga193 0.10 10.01 17.71; F194 -1.28 10.62 16.56; F195 -0.17 11.07 19.07; F196 1.37 8.29 16.66; Si197 1.31 8.23 19.53; C198 2.53 9.57 19.08; H199 3.35 9.38 19.79; H200 2.96 9.47 18.09; H201 2.20 10.59 19.28; C202 -0.51 8.23 18.56; H203 -1.20 8.40 17.68; H204 -0.32 7.18 18.30; H205 -1.19 8.36 19.40; C206 0.72 8.46 21.27; H207 1.57 8.41 21.95; H208 0.24 9.43 21.39; H209 0.01 7.69 21.56; C210 2.03 6.56 19.20; H211 2.94 6.45 19.79; H212 1.35 5.75 19.46; H213 2.29 6.45 18.15", "the path's end": "Ga44 1.24 7.71 14.81; F96 -0.48 7.30 15.35; F171 3.02 8.14 14.40; F172 0.98 9.50 15.39; F173 0.68 8.13 13.07; F175 1.57 5.92 14.38; F177 -2.64 8.27 16.71; F184 1.13 11.70 16.80; Ga193 -0.43 11.81 17.96; F194 -1.49 10.97 16.65; F195 -0.74 13.50 17.73; F196 1.86 7.32 16.62; Si197 1.77 7.28 18.32; C198 2.44 8.92 18.84; H199 3.52 8.95 18.72; H200 2.02 9.74 18.25; H201 2.20 9.12 19.89; C202 -0.38 10.82 19.60; H203 -1.27 11.09 20.17; H204 -0.39 9.75 19.40; H205 0.51 11.07 20.17; C206 -0.03 7.06 18.68; H207 -0.21 7.20 19.75; H208 -0.66 7.77 18.14; H209 -0.35 6.06 18.40; C210 2.86 5.87 18.79; H211 2.91 5.79 19.88; H212 2.48 4.93 18.39; H213 3.87 6.04 18.43"}, "notes_on_the_results": {"doubts": ["Si197–C202 parted between intermediate 3 and the path's end, where no saddle was located, so the saddles given are those of other parts of the step.", "The path's start lies 0.73 eV above the adsorbed complex. No path up to it was converged, so a higher saddle may lie there.", "By the surface after the step, Ga193 has lost 2 further bonds and risen 0.9 Å. So this path also pulls that atom from its site, and says little about the step at a more open one.", "The last saddle leads only to intermediate 3, which lacks Si197–F196. No path was converged from there to the path's end, so a higher saddle may follow.", "In the adsorbed complex, from which the barrier counts, the gas is bonded to Ga16 and not to the reacting site. It binds there by 1.07 eV in r²SCAN+rVV10, so much of that value may be its release, and not the reaction's own barrier.", "This path leaves the surface 0.45 eV above its lowest form, so its reaction energy, and any rise to its products, overstate what the exchange has to cost."]}, "run_times": ["search for a molecule's low forms with the learned potential OrbMol-v2, 2 runs (14 to 17 atoms): 22 to 34 s each on 8 vCPUs (AMD EPYC).", "search for the step's paths with the learned potential PET-MAD and D3(BJ) (213 atoms): 18,958 s on 16 vCPUs (AMD EPYC).", "r²SCAN+rVV10 relaxation, with the learned potential PET-MAD choosing the steps, 10 runs (196 to 213 atoms): 170 to 1,250 s each on 16 vCPUs (AMD EPYC, Intel Xeon, Intel Xeon Platinum 8488C).", "r²SCAN+rVV10 single point, with a search for lower electronic states, 17 runs (196 to 213 atoms): 149 to 351 s each on 16 vCPUs (AMD EPYC, AMD EPYC 9755, Intel Xeon, Intel Xeon 6975P-C, Intel Xeon Platinum 8488C).", "r²SCAN+rVV10 relaxation of a molecule in the DFT code, with the learned potential PET-MAD choosing the steps, 3 runs (14 to 17 atoms): 24 to 45 s each on 8 vCPUs (AMD EPYC, AMD EPYC 9755).", "r²SCAN+rVV10 single point of a molecule in the DFT code, with a search for lower electronic states, 5 runs (14 to 17 atoms): 28 to 65 s each on 8 vCPUs (AMD EPYC, AMD EPYC 9755).", "r²SCAN+rVV10 search for saddles and their ends in the DFT code, with the learned potential PET-MAD choosing the steps (213 atoms): 16,020 s on 16 vCPUs (AMD EPYC).", "rev-vdW-DF2 single point of a molecule in the DFT code, with a search for lower electronic states, 4 runs (14 to 17 atoms): 20 to 46 s each on 8 vCPUs (AMD EPYC, AMD EPYC 9755).", "RPBE single point of a molecule in the DFT code, with a search for lower electronic states, 4 runs (14 to 17 atoms): 11 to 24 s each on 8 vCPUs (AMD EPYC, AMD EPYC 9755).", "HSE06-D3(BJ) single point of a molecule in the DFT code, with a search for lower electronic states, 3 runs (14 to 17 atoms): 30 to 55 s each on 8 vCPUs (AMD EPYC, AMD EPYC 9755).", "ωB97M-V single point of a molecule in the DFT code, with a search for lower electronic states, 2 runs (14 to 17 atoms): 81 to 175 s each on 8 vCPUs (AMD EPYC, AMD EPYC 9755).", "rev-vdW-DF2 single point, with a search for lower electronic states, 3 runs (196 to 199 atoms): 99 to 176 s each on 16 vCPUs (AMD EPYC, Intel Xeon).", "RPBE single point, with a search for lower electronic states, 3 runs (196 to 199 atoms): 89 to 148 s each on 16 vCPUs (AMD EPYC, Intel Xeon).", "HSE06-D3(BJ) single point, with a search for lower electronic states, 2 runs (196 to 199 atoms): 23 to 26 s each on one H100.", "ωB97M-V single point, with a search for lower electronic states, 2 runs (196 to 199 atoms): 61 to 73 s each on one H100.", "rev-vdW-DF2 single points on 5 structures in the DFT code, with a search for lower electronic states (213 atoms): 1,127 s on 16 vCPUs (AMD EPYC 9755).", "RPBE single points on 5 structures in the DFT code, with a search for lower electronic states (213 atoms): 869 s on 16 vCPUs (Intel Xeon 6975P-C).", "HSE06-D3(BJ) single points on 5 structures in the DFT code, with a search for lower electronic states (213 atoms): 161 s on one H100.", "ωB97M-V single points on 5 structures in the DFT code, with a search for lower electronic states (213 atoms): 370 s on one H100.", "r²SCAN+rVV10 force constants by finite differences in the DFT code, 6 runs (196 to 213 atoms): 2,458 to 4,955 s each on 16 vCPUs (AMD EPYC 9755, Intel Xeon 6975P-C).", "r²SCAN+rVV10 force constants by finite differences in the DFT code, 2 runs (14 to 17 atoms): 284 to 387 s each on 8 vCPUs (AMD EPYC 9755, Intel Xeon).", "search for bound states with the learned potential PET-MAD and D3(BJ) (213 atoms): 492 s on 16 vCPUs (Intel Xeon).", "HSE06-D3(BJ) single point, with a search for lower electronic states (196 atoms): 747 s on 16 vCPUs (Intel Xeon).", "a run of the DFT code that needed more memory (196 atoms): 851 s on 16 vCPUs (AMD EPYC).", "ωB97M-V single point, with a search for lower electronic states (196 atoms): 1,040 s on 32 vCPUs (AMD EPYC).", "search for low forms with the learned potential PET-MAD and D3(BJ) (199 atoms): 2,170 s on 16 vCPUs (Intel Xeon).", "r²SCAN+rVV10 relaxation of a molecule in the DFT code, with the learned potential OrbMol-v2 choosing the steps, 2 runs (14 to 17 atoms): 19 to 21 s each on 16 vCPUs (AMD EPYC).", "HSE06-D3(BJ) single point of a molecule in the DFT code, with a search for lower electronic states (17 atoms): 10 s on one H200.", "ωB97M-V single point of a molecule in the DFT code, with a search for lower electronic states, 2 runs (14 to 17 atoms): 18 s each on one H200.", "a run of the DFT code that needed more memory (14 atoms): 55 s on 8 vCPUs (AMD EPYC)."]}